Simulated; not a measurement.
{"property": "binding energies and charge levels of a defect pair", "host": "4H-SiC", "formula": "SiC", "space_group": "P6_3mc", "defect": "B on a site of Si next to vanadium (V, which isn't a vacancy) on a site of Si", "symbol": "B_Si–V_Si", "method": "The defects' values and the gaps are calculated by DFT, and not measured. The main ones are the hybrid HSE06's, with r²SCAN's beside them where those were obtained. The program is the DFT code, a plane-wave PAW code, at 420 eV, with one mean-value k-point in each supercell. In every functional the cell is held at r²SCAN's lattice, and the host's sites and the distances between them are r²SCAN's. At each charge r²SCAN relaxed many starts in the small cell (sites, bonds made or broken, spins and random moves), and the best of those in the main cell. HSE06 then relaxed the best few at the charges that might be stable, with further starts where a carrier might settle on one atom. In the main cell the lowest states' energies add r²SCAN's change from that k-point to a 2×2×2 mesh. Charged cells have Kumagai and Oba's correction (Phys. Rev. B 89, 195205), by our own code, with the static permittivity. Band edges are the perfect crystal's in the same functional, a hybrid's from a coarse mesh plus r²SCAN's change to a fine one, and they aren't shifted to the measured gap. As a check of the size, r²SCAN's lowest structures were relaxed again in the large cell. There is no spin–orbit coupling, dispersion term or vibrational energy. Each run's spin is collinear and fixed. Open shells with no net spin were tried only on dangling bonds in a covalent crystal, or where some moments had turned over by themselves. Holes on separate anions were mostly tried only with parallel spins, so their net spin is undecided.", "known_error": "Against 60 measured levels of pairs, most of them in Si and none a deep one in an oxide, this method's HSE06 missed by 0.09 eV on average and by at most 0.42, so close levels or spins may be in the wrong order, and 14 of the 60 came out metastable or at or beyond a band's edge. Against 18 measured binding energies HSE06 missed by 0.21 eV on average and by at most 0.74, nearly always binding too strongly. Other functionals' values weren't checked against measurements. Levels in wide-gap oxides and nitrides are probably less sure, since they move with the share of exact exchange. The large cell moved about 95% of r²SCAN's levels and bindings by 0.09 eV or less, though it tends to move a layered host's further. Searching 61 defects again, with three times the random moves, found a lower state in HSE06 for 5 of them, by 0.2 to 0.5 eV, and at 7 of 183 stable charges.", "definitions": "The two parts are nearest neighbours of their kinds of site, and an interstitial lies beside its partner or on an atom beside it. A binding energy is the separate parts' energy less the pair's, so it's positive where they attract. At a fixed charge the parts share it in the cheapest way that their counted states allow, which may leave a hole (h⁺) or an electron (e⁻) to the crystal. At a given Fermi level each has its own stable charge, and electrons come and go at that level. A neutral defect is the lowest of its neutral state and its charged ones with their carriers given to the crystal, at the band's edge or self-trapped. Each charge has the lowest sites, shape and spin that were found for it, so a level may join states on unlike sites. Levels are thermodynamic. Stable charges, structures and unlabelled values are HSE06's. A level at or just beyond an edge is of a localised state, and may lie inside the real gap, above all where HSE06's is too narrow. Another functional's values are for the same charges, from its own valence band, and may lie outside its own gap. They're left out where no such state was obtained in it, or its lowest isn't counted. A state isn't counted if a carrier has over 30% of its weight spread on the far half of the atoms, so shallow, hydrogen-like levels are missing, and such a donor or acceptor shows as charged across the gap. Nor is one in which the host breaks down at an extreme charge, by joining its anions with more holes than the parts bring or by further atoms leaving their sites, though most that have a milder charge's shape do count, as do most pairs with v_O at +2. Such states weren't searched in full. A state's energy is its cell's less the perfect cell's, with its electrons exchanged at the valence band's top and no reservoir for its atoms. Its nearest atoms are in Å from its middle. An atom's moment is the spin in its share of the cell, which can be a neighbour's dangling bond's. A small v is a vacancy.", "notes_with_values_in_HSE06_unless_they_name_another_method": [], "band_gap_eV": {"HSE06": 3.14, "r2SCAN": 2.6}, "binding_energies": {"at_fixed_charge": [{"reaction": "B_Si(-1) + V_Si(+1) → B_Si–V_Si(0)", "binding_eV": {"HSE06": 0.57, "r2SCAN": 0.57, "r2SCAN_in_the_large_cell": 0.55}}, {"reaction": "B_Si(-1) + V_Si(0) → B_Si–V_Si(-1)", "binding_eV": {"HSE06": 0.12, "r2SCAN": 0.11, "r2SCAN_in_the_large_cell": 0.11}}, {"reaction": "B_Si(-1) + V_Si(-1) → B_Si–V_Si(-2)", "binding_eV": {"HSE06": -0.39, "r2SCAN": -0.37, "r2SCAN_in_the_large_cell": -0.36}}], "by_fermi_level_in_HSE06": [{"fermi_level": "the valence band's top", "reaction": "B_Si(0) + V_Si(+1) + e⁻ → B_Si–V_Si(0)", "binding_eV": {"HSE06": 0.28}}, {"fermi_level": "mid-gap", "reaction": "B_Si(-1) + V_Si(0) → B_Si–V_Si(-1)", "binding_eV": {"HSE06": 0.12}}, {"fermi_level": "the conduction band's bottom", "reaction": "B_Si(-1) + V_Si(-1) → B_Si–V_Si(-2)", "binding_eV": {"HSE06": -0.39}}], "between_neutral_defects_in_HSE06": {"binding_eV": {"HSE06": 1.36}, "with_their_carriers_in_the_crystal": []}, "further_apart_in_r2SCAN": {"charge": 0, "about": "Some pairings beyond nearest neighbours, on the nearest pair's kinds of site, each relaxed once at its spin, with no search. A negative energy means that it's bound more strongly.", "pairings": [{"sites_apart_Å": 4.36, "energy_above_the_nearest_pair_eV": {"r2SCAN": 0.19}}, {"sites_apart_Å": 4.36, "energy_above_the_nearest_pair_eV": {"r2SCAN": 0.2}}, {"sites_apart_Å": 4.36, "energy_above_the_nearest_pair_eV": {"r2SCAN": 0.21}}]}}, "stable_charges_in_HSE06": [0, -1, -2], "charge_transition_levels": [{"transition": "(0/-1)", "above_valence_band_eV": {"HSE06": 1.53, "r2SCAN": 1.45, "r2SCAN_in_the_large_cell": 1.44}, "below_conduction_band_in_HSE06_eV": 1.61}, {"transition": "(-1/-2)", "above_valence_band_eV": {"HSE06": 2.47, "r2SCAN": 2.25, "r2SCAN_in_the_large_cell": 2.23}, "below_conduction_band_in_HSE06_eV": 0.67}], "parts_alone": {"B_Si": {"stable_charges_in_HSE06": [0, -1], "charge_transition_levels": [{"transition": "(0/-1)", "above_valence_band_eV": {"HSE06": 0.29}, "below_conduction_band_in_HSE06_eV": 2.85}], "levels_at_or_just_beyond_an_edge_in_HSE06": [{"transition": "(+1/0)", "above_valence_band_eV": {"HSE06": -0.08}, "below_conduction_band_in_HSE06_eV": 3.22}]}, "V_Si": {"stable_charges_in_HSE06": [1, 0, -1], "charge_transition_levels": [{"transition": "(+1/0)", "above_valence_band_eV": {"HSE06": 1.08, "r2SCAN": 0.99, "r2SCAN_in_the_large_cell": 0.99}, "below_conduction_band_in_HSE06_eV": 2.06}, {"transition": "(0/-1)", "above_valence_band_eV": {"HSE06": 1.96, "r2SCAN": 1.76, "r2SCAN_in_the_large_cell": 1.76}, "below_conduction_band_in_HSE06_eV": 1.18}]}}, "states": [{"method": "HSE06, with r²SCAN's change to the finer mesh in its energy", "charge": 2, "stable_for_fermi_levels_eV": null, "net_spin_μB": 0, "structure": "One B lies 0.44 Å from a 4-fold site of Si, with 3 C at 1.62 to 1.64 Å. One V lies on a 4-fold site of Si, with 4 C at 1.90 to 1.94 Å. Those two atoms are 3.08 Å apart.", "energy_eV": {"HSE06": -1790.14}, "of_which_Kumagai_Oba_correction_eV": 0.582}, {"method": "HSE06, with r²SCAN's change to the finer mesh in its energy", "charge": 1, "stable_for_fermi_levels_eV": null, "net_spin_μB": 1, "structure": "One V lies on a 4-fold site of Si, with 4 C at 1.91 to 1.94 Å. One B lies 0.38 Å from a 4-fold site of Si, with 3 C at 1.64 to 1.67 Å. Those two atoms are 2.81 Å apart. Its largest moments, in μB, are 0.59 on C.", "energy_eV": {"HSE06": -1790.539}, "of_which_Kumagai_Oba_correction_eV": 0.148}, {"method": "HSE06, with r²SCAN's change to the finer mesh in its energy", "charge": 0, "stable_for_fermi_levels_eV": [0.0, 1.53], "net_spin_μB": 0, "structure": "One B lies on a 4-fold site of Si, with 4 C at 1.74 to 1.81 Å. One V lies on a 4-fold site of Si, with 4 C at 1.89 to 1.96 Å. Those two atoms are 3.03 Å apart.", "energy_eV": {"HSE06": -1790.804}, "of_which_Kumagai_Oba_correction_eV": 0, "nearest_atoms": ["B 0.76 0.44 -1.24", "V -0.76 -0.44 1.24", "C 2.18 -0.40 -1.78", "C 0.75 2.09 -1.78", "C -0.69 -0.40 -1.78", "C 0.78 0.45 0.58", "C -2.36 0.46 0.69", "C -0.78 -2.28 0.69", "C -0.79 -0.45 3.19"], "next_state_found": {"method": "HSE06, with r²SCAN's change to the finer mesh in its energy", "higher_by_eV": {"HSE06": 0.05}, "net_spin_μB": 0, "structure": "One B lies on a 4-fold site of Si, with 4 C at 1.74 to 1.81 Å. One V lies on a 4-fold site of Si, with 4 C at 1.90 to 1.94 Å. Those two atoms are 3.07 Å apart."}}, {"method": "HSE06, with r²SCAN's change to the finer mesh in its energy", "charge": -1, "stable_for_fermi_levels_eV": [1.53, 2.47], "net_spin_μB": 1, "structure": "One B lies on a 4-fold site of Si, with 4 C at 1.73 to 1.79 Å. One V lies on a 4-fold site of Si, with 4 C at 1.95 to 2.02 Å. Those two atoms are 3.00 Å apart. Its largest moments, in μB, are 1.01 on V.", "energy_eV": {"HSE06": -1789.27}, "of_which_Kumagai_Oba_correction_eV": 0.173, "nearest_atoms": ["B 0.76 0.45 -1.21", "V -0.76 -0.45 1.21", "C 0.80 0.48 0.52", "C 0.74 2.10 -1.79", "C 2.18 -0.40 -1.79", "C -0.71 -0.40 -1.77", "C -0.80 -2.33 0.68", "C -2.41 0.49 0.67", "C -0.81 -0.47 3.23"], "next_state_found": {"method": "HSE06, with r²SCAN's change to the finer mesh in its energy", "higher_by_eV": {"HSE06": 0.03}, "net_spin_μB": 1, "structure": "One V lies on a 4-fold site of Si, with 4 C at 1.94 to 2.00 Å. One B lies on a 4-fold site of Si, with 4 C at 1.73 to 1.76 Å. Those two atoms are 3.05 Å apart. Its largest moments, in μB, are 1.01 on V."}}, {"method": "HSE06, with r²SCAN's change to the finer mesh in its energy", "charge": -2, "stable_for_fermi_levels_eV": [2.47, 3.14], "net_spin_μB": 2, "structure": "One B lies on a 4-fold site of Si, with 4 C at 1.70 to 1.82 Å. One V lies on a 4-fold site of Si, with 4 C at 2.00 to 2.10 Å. Those two atoms are 2.97 Å apart. Its largest moments, in μB, are 1.86 on V.", "energy_eV": {"HSE06": -1786.8}, "of_which_Kumagai_Oba_correction_eV": 0.679, "nearest_atoms": ["B 0.77 0.45 -1.19", "V -0.77 -0.45 1.19", "C 0.86 0.49 0.51", "C 2.18 -0.41 -1.79", "C 0.73 2.09 -1.79", "C -0.72 -0.42 -1.75", "C -2.48 0.49 0.65", "C -0.81 -2.40 0.65", "C -0.82 -0.47 3.29"], "next_state_found": {"method": "HSE06, with r²SCAN's change to the finer mesh in its energy", "higher_by_eV": {"HSE06": 0.04}, "net_spin_μB": 2, "structure": "One V lies on a 4-fold site of Si, with 4 C at 2.01 to 2.06 Å. One B lies on a 4-fold site of Si, with 4 C at 1.70 to 1.78 Å. Those two atoms are 3.04 Å apart. Its largest moments, in μB, are 1.86 on V."}}, {"method": "HSE06, with r²SCAN's change to the finer mesh in its energy", "charge": -3, "stable_for_fermi_levels_eV": null, "net_spin_μB": 3, "structure": "One V lies on a 4-fold site of Si, with 4 C at 2.02 to 2.07 Å. One B lies on a 4-fold site of Si, with 4 C at 1.69 to 1.80 Å. Those two atoms are 3.03 Å apart. Its largest moments, in μB, are 2.09 on V.", "energy_eV": {"HSE06": -1782.702}, "of_which_Kumagai_Oba_correction_eV": 1.444}], "search": {"charges_tried": [-4, -3, -2, -1, 0, 1, 2, 3, 4], "r2SCAN_relaxations_in_the_small_cell": 513, "r2SCAN_relaxations_in_the_main_cell": 51, "HSE06_relaxations": 16}, "host_crystal": {"lattice": "relaxed in r²SCAN", "primitive_cell_Å": ["3.0775 0.0000 0.0000", "-1.5388 2.6652 0.0000", "0.0000 0.0000 10.0765"], "atoms_Å": ["Si 0.0000 0.0000 10.0762", "Si 0.0000 0.0000 5.0380", "Si 0.0000 1.7768 2.5194", "Si 1.5388 0.8884 7.5577", "C 0.0000 0.0000 1.8885", "C 0.0000 0.0000 6.9268", "C 0.0000 1.7768 4.4143", "C 1.5388 0.8884 9.4526"], "static_permittivity_in_r2SCAN_xx_yy_zz": [9.7, 9.7, 10.4], "supercells": {"small": {"atoms": 96, "nearest_image_Å": 10.7}, "main": {"atoms": 160, "nearest_image_Å": 12.3, "matrix": [[0, 4, 0], [2, -1, -1], [-5, -2, 0]], "k_point": [0.188, 0.145, 0.25]}, "large": {"atoms": 320, "nearest_image_Å": 15.9}}}, "run_times": ["search of many r²SCAN relaxations, four at a time, in the small cell, 13 runs (96 atoms): 533 to 3,295 s each on 16 vCPUs (AMD EPYC).", "r²SCAN relaxation, in the main cell, 55 runs: 28 to 137 s each on 8 vCPUs (AMD EPYC, Intel Xeon).", "HSE06 band edges, in the primitive cell (8 atoms): 8 s on 32 vCPUs (AMD EPYC).", "r²SCAN band edges, in the primitive cell, 2 runs (8 atoms): 6 to 10 s each on 32 vCPUs (AMD EPYC).", "HSE06 relaxation, in the main cell, 17 runs: 5 to 12 s each on one H100.", "r²SCAN single point, in the main cell on 2×2×2 k-points, 35 runs: 31 to 172 s each on 16 vCPUs (AMD EPYC, Intel Xeon).", "r²SCAN single point, in the main cell, 14 runs: 17 to 62 s each on 8 vCPUs (AMD EPYC).", "r²SCAN relaxation, in the large cell: 31 s on 32 vCPUs (AMD EPYC).", "r²SCAN relaxation, in the large cell, 3 runs: 5 to 7 s each on one H100."]}